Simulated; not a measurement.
{"formula": "Sr3Cu3(PO4)4", "space_group": "C2/c", "property": "relaxed structure and formation energy", "method": {"name": "r²SCAN", "program": "dft", "known_error": "On oxides and halides in our tests, it missed measured formation enthalpies by 0.07 eV per atom and volumes by 1% on average. Its competing phases and elements may have used any of our builds. Put on one zero, their energies agreed within 0.13 meV per atom in nine of ten, but about one magnetic run in fifty ended in another state."}, "notes": ["A learned potential took the relaxation's first steps, and DFT finished it. No distortion of lower symmetry was looked for, except any that an order of spins or orbitals brings, so the crystal may be unstable against one.", "The hull is built from a list of measured and predicted phases of these elements, in the same method. Most of those were relaxed by a learned potential and then loosely by DFT, which in a few left the potential's cell as it was.", "In our tests the cohesive energies of 22 transition metals missed by 0.4 eV per atom on average, and a compound carries its elements' errors in proportion.", "A label such as Sr1 counts that element's sites, in the structure's order.", "The formation energy is relative to fcc Sr (ferromagnetic in r²SCAN, unlike the real metal; the moments lower that metal by about 8 meV per Sr atom), fcc Cu, black P (measured enthalpies usually start from red P or else from white P, which lies higher) and O₂ molecules.", "Its gap is called direct or indirect in the zone of the magnetic cell, which is twice as large as the crystal's primitive cell and folds its bands.", "r²SCAN can choose the wrong magnetic order, or give one to a crystal that really has none."], "caution": "Some of these results are doubtful; see the notes after them.", "structure": {"cell": {"a": 18.144, "b": 4.923, "c": 17.304, "beta": 117.23}, "sites": [["Sr", "4e", 0, 0.215, 0.25], ["Sr", "8f", 0.1518, 0.1922, 0.138], ["Cu", "4c", 0.25, 0.25, 0], ["Cu", "8f", 0.1014, 0.2393, 0.4701], ["P", "8f", 0.018, 0.2991, 0.6009], ["P", "8f", 0.2198, 0.2436, 0.3808], ["O", "8f", 0.0067, 0.3903, 0.1133], ["O", "8f", 0.0485, 0.1504, 0.6872], ["O", "8f", 0.063, 0.1889, 0.9702], ["O", "8f", 0.0913, 0.2877, 0.5768], ["O", "8f", 0.1351, 0.2897, 0.3783], ["O", "8f", 0.2146, 0.0726, 0.5443], ["O", "8f", 0.2189, 0.3232, 0.296], ["O", "8f", 0.2486, 0.0542, 0.9043]], "relaxed_in": "r²SCAN", "before_relaxation": {"source": "a calculated one from the Materials Project", "space_group": "C2/c", "cell": {"a": 18.362, "b": 5.006, "c": 17.44, "beta": 117.16}, "sites": [["Sr", "4e", 0, 0.2122, 0.25], ["Sr", "8f", 0.1519, 0.1948, 0.137], ["Cu", "4c", 0.25, 0.25, 0], ["Cu", "8f", 0.1005, 0.2365, 0.4699], ["P", "8f", 0.017, 0.2982, 0.6012], ["P", "8f", 0.2191, 0.2425, 0.3802], ["O", "8f", 0.0077, 0.3916, 0.1138], ["O", "8f", 0.0467, 0.153, 0.6876], ["O", "8f", 0.0642, 0.1936, 0.9699], ["O", "8f", 0.0904, 0.2787, 0.5775], ["O", "8f", 0.1345, 0.2858, 0.3777], ["O", "8f", 0.2157, 0.0717, 0.5462], ["O", "8f", 0.2173, 0.3196, 0.2947], ["O", "8f", 0.2488, 0.0521, 0.904]]}}, "values": {"formation_energy_eV_per_atom": -2.43, "energy_above_hull_meV_per_atom": 6, "cohesive_energy_eV_per_atom": 5.36, "band_gap_eV": 1.09, "gap_is_direct": true, "least_direct_gap_eV": 1.09, "density_g_per_cm3": 4.03, "volume_Å3_per_atom": 13.21, "magnetic_order": "antiferromagnetic", "kind_of_order_is_decided_in_this_method": true, "net_moment_μB_per_formula_unit": 0.0, "dimensions_of_bonding": 3, "is_polar": false, "nearest_neighbours_Å": {"P–O": 1.51, "Cu–O": 1.91, "Sr–O": 2.46}, "neighbours": {"Sr1": "6 O (2 at 2.46, 2 at 2.47 and 2 at 2.57 Å)", "Sr2": "9 O at 2.51 to 2.92 Å", "Cu1": "4 O (2 at 1.91 and 2 at 1.99 Å) [CuO₄ square]", "Cu2": "5 O at 1.95 to 2.22 Å [distorted CuO₅ square pyramid]", "P1 and P2": "4 O at 1.51 to 1.58 Å", "O1 and O4": "1 P at 1.57 Å, 1 Cu at 1.95 to 1.97 Å (P–O–Cu 115 to 136°) and 2 Sr at 2.57 to 2.80 Å", "O2": "1 P at 1.52 Å and 2 Sr at 2.46 and 2.92 Å", "O3": "1 P at 1.52 Å, 1 Cu at 2.22 Å (P–O–Cu 122°) and 1 Sr at 2.60 Å", "O5 and O8": "1 P at 1.54 to 1.55 Å, 1 Cu at 1.91 to 1.96 Å (P–O–Cu 125 to 130°) and 1 Sr at 2.47 to 2.56 Å", "O6": "1 P at 1.58 Å, 2 Cu at 1.99 and 2.03 Å and 1 Sr at 2.71 Å", "O7": "1 P at 1.51 Å and 2 Sr at 2.51 and 2.77 Å"}, "shortest_distances_of_other_pairs_Å": {"Sr–Cu": 3.37, "Cu–Cu": 3.47}, "lowest_mixture_of_other_formulas": [{"formula": "Sr2Cu(PO4)2", "space_group": "C2/m", "share_of_atoms": 0.5, "formation_energy_eV_per_atom": -2.686, "structure_is_from": "the Materials Project"}, {"formula": "SrCuP2O7", "space_group": "P2_1/c", "share_of_atoms": 0.423, "formation_energy_eV_per_atom": -2.443, "structure_is_from": "the Materials Project"}, {"formula": "CuO", "space_group": "C2/c", "share_of_atoms": 0.077, "formation_energy_eV_per_atom": -0.771, "structure_is_from": "the Materials Project"}], "energy_above_that_mixture_meV_per_atom": 6}, "notes_on_the_results": {"notes": ["Through its 6 O, Sr1 shares edges with 2 Sr and 2 Cu, and corners with 6 P. Through its 9 O, Sr2 shares a face with 1 Cu, edges with 1 Sr, 1 Cu and 3 P, and corners with 4 Sr, 2 Cu and 3 P. Through its 4 O, Cu1 shares edges with 2 Sr, and corners with 2 Cu (Cu–O–Cu 119°) and 4 P. Through its 5 O, Cu2 shares a face with 1 Sr, an edge with 1 Sr, and corners with 2 Sr, 1 Cu (Cu–O–Cu 119°) and 5 P. Through its 4 O, P1 shares edges with 2 Sr, and corners with 3 Sr and 3 Cu. Through its 4 O, P2 shares an edge with 1 Sr, and corners with 3 Sr and 4 Cu.", "Another structure of this formula, one from the Materials Project in space group P2_1/c, is level with the crystal, and has nearly the same volume.", "The relaxed crystal is itself among the listed phases, one from the Materials Project, and the Materials Project or the COD lists a sample in its space group.", "Without a U, the gap in r²SCAN of a compound with moments on an open d shell can be several times too narrow."]}, "run_times": {"relaxation_and_ground_state": ["The learned potential PET-MAD, first guess at the structure, which DFT may not use (52 atoms): 22 s on 4 vCPUs (AMD EPYC).", "r²SCAN single point, 25 runs: from 13 s (52 atoms, 36 k-points, light settings) to 80 s (104 atoms, 32 k-points, spin-polarised) on 16 vCPUs, summing to 18 min.", "r²SCAN relaxation, 3 runs (spin-polarised, 7 steps): from 61 s (52 atoms, 25 k-points) to 91 s (104 atoms, 15 k-points) on 16 vCPUs (AMD EPYC), summing to 3.8 min.", "r²SCAN single point with band energies, 2 runs (104 atoms, 32 k-points, spin-polarised): 2.0 min (bands at 15 k-points) and 3.2 min (bands at 32 k-points) on 16 vCPUs (AMD EPYC).", "Together these used 7.2 vCPU-hours."]}}